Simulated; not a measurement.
{"formula": "ZrFe2Zn20", "space_group": "Fd-3m", "property": "Bader charges", "method": {"name": "r²SCAN, with Bader's analysis of the density", "program": "our DFT code", "known_error": "In our tests on over 100 crystals, our DFT code's and VASP's mean charges of an element differed by 0.01 e in the median, and by about 0.3 e at most, in perchlorates, where our DFT code's match a calculation with all the electrons."}, "notes": ["Sites are numbered by element in the order of the structure's list, and are given only where an element's atoms differ by 0.05 e or more.", "A Bader charge is not an oxidation state: in a salt it's usually smaller, and in an alloy it also counts how the atoms share the space.", "Our own script averages the atoms' charges, and gives any maximum of the density on a bond between two like atoms of a non-metal or metalloid to those atoms.", "Electrons between the atoms, as in an electride, count as an atom's unless the density has a maximum there.", "The remaining notes are on the crystal's structure and ground state.", "r²SCAN can give a metal moments that are too large, or that the real one lacks, and can choose the wrong order."], "caution": "The crystal's structure or ground state is in some doubt; see the notes after the results.", "values": {"mean_charges_e": {"Zr": 1.39, "Fe": -0.15, "Zn": -0.05}, "charges_of_unlike_sites_e": {"Zn1": -0.11, "Zn2": -0.03, "Zn3": -0.06}, "mean_basin_volumes_Å3": {"Zr": 15.6, "Fe": 12.3, "Zn": 14.4}}, "structure": {"origin_choice": 2, "cell": {"a": 13.786}, "sites": [["Zr", "8a", 0.125, 0.125, 0.125], ["Fe", "16d", 0.5, 0.5, 0.5], ["Zn", "16c", 0, 0, 0], ["Zn", "48f", 0.4888, 0.125, 0.125], ["Zn", "96g", 0.0596, 0.0596, 0.3245]], "relaxed_in": "r²SCAN", "starting_structure": "a calculated one from the Materials Project"}, "ground_state": {"method": "r²SCAN", "program": "our DFT code", "energy_above_hull_meV_per_atom": 0, "magnetic_order": "ferromagnetic", "kind_of_order_is_decided_in_this_method": false}, "notes_on_the_results": {"notes": ["The remaining notes are on the crystal's structure and ground state.", "The magnetic order is undecided, since the lowest states are too close to rank with confidence."]}, "run_times": {"this_property": ["Our DFT code, r²SCAN single point with Bader charges (46 atoms, 5×5×5 k-mesh, spin-polarised): 2.3 min on 16 vCPUs (AMD EPYC)."]}}